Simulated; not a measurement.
{"formula": "Ca2PdO4", "space_group": "Pbam", "property": "point defect", "of": {"defect": "Pd vacancy"}, "method": {"name": "HSE06 supercell at one k-point, with the atoms held where r²SCAN left them after a search in PBEsol, and corrected for its size", "program": "VASP 6.6.1, with our DFT code for the band gap and the permittivities, and pydefect 0.10.1 for the correction"}, "notes": ["Charges from +2 to −4 were calculated, in a supercell of 84 atoms whose images lie 11.0 Å apart. There, at one mean-value k-point, away from Γ, VASP relaxed 48 defect structures with PBEsol, and then, with r²SCAN, the best at each charge that the defect held. A relaxation stops, often at its first step in the second functional, once it is predicted to gain under 4 meV more in the first or 8 meV in the second, and that gain is counted. One that runs out of steps may have up to 50 meV left. The size correction (after Kumagai and Oba) uses a static permittivity of 11.3 to 13.7 by axis."], "caution": "Some of these results are doubtful; see the notes after them.", "values": {"stable_charges": null, "transition_levels": null}, "structure": {"cell": {"a": 5.756, "b": 9.422, "c": 3.204}, "sites": [["Ca", "4g", 0.0825, 0.3151, 0], ["Pd", "2b", 0, 0, 0.5], ["O", "4g", 0.213, 0.0488, 0], ["O", "4h", 0.1334, 0.8029, 0.5]], "relaxed_in": "r²SCAN", "starting_structure": "a calculated one from the Open Quantum Materials Database"}, "ground_state": {"method": "r²SCAN", "program": "our DFT code", "energy_above_hull_meV_per_atom": 0, "magnetic_order": "none"}, "notes_on_the_results": {"notes": ["VASP then ran HSE06 on seven of the defect's structures and on the perfect cell, with the atoms held. Those are the states that were stable in r²SCAN or might become so, and the hybrid hasn't tested any other charge. The valence-band top is the perfect cell's highest level, moved by r²SCAN's step from its k-point to the true top, and the gap of 2.4 eV is HSE06's by our DFT code.", "Its levels in HSE06 aren't settled, since not every run finished soundly.", "Counting from the valence-band top, the study from r²SCAN's energies, in the same gap, has (0/−1) at 0.51 eV; (−1/−2) at 1.65 eV; (−2/−3) at 1.97 eV; (−3/−4) at 2.42 eV.", "These further numbers aren't settled. By HSE06's own states, at 0, −1, −2, −3 and −4, (0/−1) lies 0.71 eV above the valence-band top, (−1/−3) lies 0.64 eV below the conduction-band bottom and (−3/−4) lies 0.21 eV below the conduction-band bottom.", "The remaining notes are on the crystal's structure and ground state.", "In our tests on compounds of Rh, Ir, Pd, Pt or Au with oxygen or a halogen, so narrow a gap in r²SCAN was typically 45 to 65% narrower than HSE06's, which may itself be too wide."], "on_the_method": {"known_error": "This sort of defect wasn't checked systematically, but donors' levels deeper than 0.1 eV were 0.3 eV from measured ones on average, and anion vacancies' 0.5 eV."}}, "run_times": {"this_property": ["Our DFT code, r²SCAN single point (14 atoms, 60 k-points): 8 s on 4 vCPUs (AMD EPYC).", "Our DFT code, HSE06 single point with band energies (14 atoms, 135 k-points, bands at 3 k-points): 88 s on 16 vCPUs (AMD EPYC).", "Our DFT code, r²SCAN single point with band energies (14 atoms, 135 k-points, bands at 4 k-points): 10 s on 4 vCPUs (AMD EPYC).", "Our DFT code, r²SCAN DFPT Γ-point phonons, permittivity and Born charges with their ground state (14 atoms, 120 k-points, further k-points of its own for the field's response): 54 s on 16 vCPUs (AMD EPYC).", "pydefect, finite-size charge corrections, 56 runs: 2 to 4 s each on 4 vCPUs, summing to 2.1 min.", "Its runs, timed or not, include those on the perfect crystal, and the semilocal search for the defect's structures."]}}